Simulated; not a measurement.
{"formula": "Y2FeAlO6", "space_group": "P2_1/c", "property": "magnetic ground state among collinear orders", "method": {"name": "r²SCAN+U (U = 2.5 eV on Fe)", "program": "dft", "known_error": "On oxides and halides with a U in our tests, it told rightly whether a magnet has a net moment or is an antiferromagnet in 158 of 184, missed measured ordered moments by 0.3 μB on average, and gave an order to 10 of 11 that really have none. Its competing phases and elements may have used one too. Put on one zero, their energies agreed within 0.13 meV per atom in nine of ten, but about one magnetic run in fifty ended in another state."}, "notes": ["The moments are spins alone, and a site's is that within a sphere whose radius is about 0.4 of its atom's shortest bond.", "A label such as O1 counts that element's sites, in the structure's order.", "In our tests on oxides, the gap in r²SCAN with a U missed measured ones by 0.5 eV on average, and was about as often too wide as too narrow."], "caution": "Some of these results are doubtful; see the notes after them.", "values": {"magnetic_order": "antiferromagnetic", "kind_of_order_is_decided_in_this_method": true, "net_moment_μB_per_formula_unit": 0.0, "site_moments_μB": {"Fe": [3.99, -3.99], "O1": [0.09, -0.09], "O2": [0.1, -0.1], "O3": [0.1, -0.1]}, "list_of_orders": [{"order": "the ground state's order (spins opposed in all of the Fe–Fe pairs at 5.24 Å, half at 5.33 Å and all at 5.48 Å)", "energy_meV_per_magnetic_atom": -7.3}, {"order": "spins opposed in none of the Fe–Fe pairs at 5.24 Å, half at 5.33 Å and all at 5.48 Å", "energy_meV_per_magnetic_atom": -6.4}, {"order": "spins opposed in none of the Fe–Fe pairs at 5.24 Å, all at 5.33 Å and none at 5.48 Å", "energy_meV_per_magnetic_atom": -6.4}, {"order": "spins opposed in all of the Fe–Fe pairs at 5.24 Å, half at 5.33 Å and none at 5.48 Å", "energy_meV_per_magnetic_atom": -4.0}, {"order": "parallel spins", "energy_meV_per_magnetic_atom": 0}]}, "structure": {"cell": {"a": 5.236, "b": 5.484, "c": 9.151, "beta": 124.89}, "sites": [["Y", "4e", 0.2339, 0.0634, 0.7498], ["Fe", "2a", 0, 0, 0], ["Al", "2d", 0.5, 0, 0.5], ["O", "4e", 0.1544, 0.1923, 0.4491], ["O", "4e", 0.2566, 0.7065, 0.4466], ["O", "4e", 0.3578, 0.0323, 0.2576]], "relaxed_in": "r²SCAN+U (U = 2.5 eV on Fe)", "starting_structure": "a guess, made by putting other elements into another crystal's structure, and relaxing or resizing it with learned potentials"}, "ground_state": {"method": "r²SCAN+U", "program": "dft", "energy_above_hull_meV_per_atom": 16}, "notes_on_the_results": {"notes": ["By their coarse meshes of k-points, the list's energies can be several meV off.", "Spins are opposed in all of the Fe–Fe pairs at 5.24 Å and in half at 5.33 Å. The spins form alternating (1 1 −1) layers, 3.8 Å apart.", "This is the lowest state found from nine collinear starts. The list's distances and energies, per Fe, are from rougher runs with fewer k-points, on the structure relaxed from parallel spins. With the full k-points, and relaxed only where that promised a gain, this state lies 7.3 meV per Fe below parallel spins. Relaxing this order promised next to no gain, so its structure is the one to which the parallel start relaxed. The list leaves out further states, from −3.2 up."]}}